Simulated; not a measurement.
{"formula": "Ba3In2O6", "space_group": "I4/mmm", "property": "electric field gradients and quadrupole couplings", "method": {"name": "r²SCAN", "program": "dft", "known_error": "In our tests on 74 crystals, 83 quadrupole couplings of various elements lay typically 10% from the measured ones, and within 25% four times in five, though small ones can be far off."}, "notes": ["The gradients are for atoms at rest. Vzz is the tensor's principal value of largest size. A coupling is the size of eQVzz/h, for the isotope's tabulated quadrupole moment Q (Stone, IAEA, INDC(NDS)-0833, 2021). A site's number counts its element's sites in the structure's order.", "Spin–orbit coupling is left out, which can move the gradients at and beside In. In our tests it moved some heavy elements' by next to nothing, and Bi's in Bi₂Se₃ by over half.", "The remaining notes are on the crystal's structure and ground state.", "The gap of an oxide of Zn, Cd, In or tetravalent Sn in r²SCAN is often half the real one."], "structure": {"cell": {"a": 4.203, "c": 21.652}, "sites": [["Ba", "2a", 0, 0, 0], ["Ba", "4e", 0, 0, 0.1831], ["In", "4e", 0, 0, 0.3977], ["O", "4e", 0, 0, 0.3016], ["O", "8g", 0, 0.5, 0.084]], "relaxed_in": "r²SCAN", "starting_structure": "a measured one from the Crystallography Open Database"}, "values": {"sites": {"Ba1": {"Vzz_1e21_V_per_m2": -14.5, "asymmetry": 0.0, "isotope": "137Ba", "quadrupole_coupling_size_MHz": 82.6, "highest_NQR_line_MHz": 41.3}, "Ba2": {"Vzz_1e21_V_per_m2": -9.91, "asymmetry": 0.0, "isotope": "137Ba", "quadrupole_coupling_size_MHz": 56.6, "highest_NQR_line_MHz": 28.3}, "In": {"Vzz_1e21_V_per_m2": 4.42, "asymmetry": 0.0, "Vzz_axis": "along c (towards a neighbouring O)", "isotope": "115In", "quadrupole_coupling_size_MHz": 82.5, "highest_NQR_line_MHz": 13.7}, "O1": {"Vzz_1e21_V_per_m2": 3.78, "asymmetry": 0.0, "isotope": "17O", "quadrupole_coupling_size_MHz": 2.34, "highest_NQR_line_MHz": 0.703}, "O2": {"Vzz_1e21_V_per_m2": 9.17, "asymmetry": 0.45, "isotope": "17O", "quadrupole_coupling_size_MHz": 5.67, "highest_NQR_line_MHz": 1.64}}}, "ground_state": {"method": "r²SCAN", "program": "dft", "energy_above_hull_meV_per_atom": 0, "magnetic_order": "none"}, "notes_on_the_results": {"notes": ["By Löwdin's projections, In's p orbital along the axis of Vzz holds 0.42 electrons, and the two across it 0.43 each on average. These counts move charge from anions to cations, so they compare only between sites with like neighbours, and to about 0.03 electron. So small an imbalance says little about the gradient."]}, "run_times": {"this_property": ["r²SCAN single point with electric field gradients (11 atoms, 243 k-points): 11 s on 4 vCPUs (Intel Xeon).", "r²SCAN single point (11 atoms, 243 k-points): 20 s on 4 vCPUs (Intel Xeon).", "Together these used 2.1 vCPU-minutes."]}}